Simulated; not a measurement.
{"formula": "Y4N2Te2S", "space_group": "C2/m", "property": "band gap", "method": {"name": "HSE06, without phonons or spin–orbit coupling, but for the values that name the coupling", "program": "dft", "known_error": "In our tests on 150 semiconductors to which it gave 1 to 4 eV, HSE06 missed the measured gap by 0.3 eV on average, and was up to about 1 eV too narrow in ionic ones."}, "notes": ["HSE06's band edges were sought on its k-mesh, at points where the ground state's bands lie at or near their edges, and where its own levels pointed to a narrower gap. So a place that symmetry doesn't fix is usually taken from those bands, and is only rough.", "The change that spin–orbit coupling makes to the gap is from HSE06 made self-consistent with it.", "Coordinates of k are in the reciprocal axes of the conventional cell."], "structure": {"cell": {"a": 15.262, "b": 3.979, "c": 7.216, "beta": 106.86}, "sites": [["Y", "4i", 0.2095, 0, 0.1488], ["Y", "4i", 0.454, 0, 0.2244], ["N", "4i", 0.3257, 0, 0.0124], ["Te", "4i", 0.1324, 0, 0.5354], ["S", "2a", 0, 0, 0]], "relaxed_in": "r²SCAN", "starting_structure": "a calculated one from the Alexandria database"}, "values": {"band_gap_eV": 1.02, "gap_type": "indirect", "valence_top_at": "near k = (0.54, 0, 0.34)", "conduction_bottom_at": "zone-boundary point k = (1, 0, 0)", "least_direct_gap_eV": 1.11, "least_direct_gap_at": "near k = (0.59, 0, 0.36)", "band_gap_with_spin_orbit_eV": 0.99, "least_direct_gap_with_spin_orbit_eV": 1.07}, "ground_state": {"method": "r²SCAN", "program": "dft", "energy_above_hull_meV_per_atom": 37, "band_gap_eV": 0.68, "band_gap_with_spin_orbit_eV": 0.65, "magnetic_order": "none"}, "run_times": {"this_property": ["HSE06 single point with band energies, 2 runs (9 atoms): 12 s (30 k-points, bands at 3 k-points) and 22 s (80 k-points, bands at 7 k-points) on 16 vCPUs (AMD EPYC).", "HSE06+SOC single point with band energies (9 atoms, 30 k-points, bands at 3 k-points): 68 s on 16 vCPUs (AMD EPYC).", "Together these used 27 vCPU-minutes."]}}